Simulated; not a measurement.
{"formula": "CsZn2(BO3)F2", "space_group": "R32", "property": "refractive index and optical absorption", "method": {"name": "r²SCAN by independent particles, moved to HSE06's gap, without excitons, local fields, phonons or spin–orbit coupling", "program": "dft", "known_error": "In our tests on 54 crystals with direct gaps over 1.2 eV, it missed the refractive index measured below the gap by 3% on average, while Abbe numbers were about a quarter too high, and absorption near the edge was often only half the measured."}, "notes": ["The remaining notes are on the crystal's structure and ground state.", "The gap in r²SCAN is typically 20 to 30% too narrow, by our tests."], "structure": {"cell": {"a": 4.964, "c": 22.202}, "sites": [["Cs", "3a", 0, 0, 0], ["Zn", "6c", 0, 0, 0.199], ["B", "3b", 0, 0, 0.5], ["O", "9e", 0.2765, 0, 0.5], ["F", "6c", 0, 0, 0.2834]], "relaxed_in": "r²SCAN", "starting_structure": "a calculated one from the Open Quantum Materials Database"}, "values": {"refractive_index_at_long_wavelengths": 1.51, "electronic_permittivity": 2.27, "refractive_index_at_589_nm": 1.52, "refractive_index_at_589_nm_by_polarisation": {"across c": 1.53, "along c": 1.49}, "birefringence_at_long_wavelengths": 0.038, "birefringence_at_589_nm": 0.04, "abbe_number": 66, "onset_of_direct_absorption_at_1_per_μm_eV": 6.01, "onset_above_band_gap_eV": 0.53, "onset_of_direct_absorption_at_10_per_μm_eV": 7.01, "direct_absorption_at_589_nm_per_μm": 0, "efficiency_of_an_ideal_solar_cell_0.5_μm_thick_by_direct_absorption_percent": 0.0}, "ground_state": {"method": "r²SCAN", "program": "dft", "energy_above_hull_meV_per_atom": 14, "magnetic_order": "none"}, "notes_on_the_results": {"notes": ["Every transition is moved up by 1.44 eV, which makes the least direct gap 5.99 eV, as in HSE06. The band gap in HSE06 is 5.48 eV, and without phonons nothing is absorbed between the two.", "The transition across r²SCAN's least direct gap, at Γ, is allowed: its Kane energy 2|p|²/m is 2.33 eV, as a mean over polarisations (3.5 across c and 0.00 along c). That is summed over the 2 transitions within about 0.03 eV of the lowest.", "Some polarisation reaches 1 per μm at 6.00 eV, and at 6.61 eV all of them do, a spread of 0.62 eV. By axis, it is first reached at 6.00 eV across c and 6.61 eV along c.", "Up to 13 eV, the mean ε₂, smoothed by 0.1 eV, has peaks of 1.7 at 10.0 eV and 2.1 at 11.3 eV.", "The onsets share the error of HSE06's gap. In our tests on crystals other than halides to which it gave 4 to 6 eV, HSE06 missed 14 measured band gaps by 0.4 eV on average, nearly always too narrow, and 28 edges of absorption by as much, either way."]}, "run_times": {"this_property": ["HSE06 single point with band energies (9 atoms, 32 k-points, bands at 1 k-point): 10 s on 16 vCPUs (Intel Xeon).", "r²SCAN single point with independent-particle optics (9 atoms, 108 k-points, 67 bands, k·p interpolation between the k-points): 21 s on 4 vCPUs (Intel Xeon).", "r²SCAN single point with independent-particle optics (9 atoms, 108 k-points, 1 k-point for the optics, 20 empty bands): 9 s on 4 vCPUs (Intel Xeon).", "Together these used 4.7 vCPU-minutes."]}}